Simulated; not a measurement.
{"formula": "TiFeGe", "space_group": "Pnma", "property": "magnetic ordering temperature, exchange couplings and magnons", "method": {"name": "r²SCAN linear response, with a classical Monte Carlo", "program": "The DFT code and UppASD 6.0.2"}, "notes": ["These values belong to the calculated collinear order, which may well not be the real one, and another order would have others.", "The spins are turned slightly, with all the electrons free to relax, and the energy is mapped on E = −Σ J e·e over pairs of unit vectors, so a positive J favours parallel spins.", "The Curie–Weiss temperature is much rougher than an ordering temperature, and can have the wrong sign where couplings compete.", "A coupling's neighbours are the number of such pairs that an atom of its first site has, on average.", "The remaining notes are on the crystal's structure and ground state.", "r²SCAN can give a metal moments that are too large, or that the real one lacks, and can choose the wrong order."], "caution": "The crystal's structure or ground state is in some doubt; see the notes after the results.", "values": {"curie_temperature_K": 724, "mean_field_temperature_K": 1120, "curie_weiss_temperature_K": 1120, "model_keeps_the_order": true, "magnon_bandwidth_meV": 468, "spin_wave_stiffness_meV_Å2": 557, "exchange_stiffness_pJ_per_m": 11, "mean_spins_with_what_they_induce_μB": {"Fe": 2.03}, "chief_couplings": [{"pair": "Fe–Fe", "distance_Å": 2.56, "neighbours": 2, "J_meV": 88.3}, {"pair": "Fe–Fe", "distance_Å": 3.54, "neighbours": 2, "J_meV": 18.0}, {"pair": "Fe–Fe", "distance_Å": 4.47, "neighbours": 4, "J_meV": 10.8}, {"pair": "Fe–Fe", "distance_Å": 5.18, "neighbours": 2, "J_meV": 6.3}, {"pair": "Fe–Fe", "distance_Å": 5.59, "neighbours": 4, "J_meV": 3.8}, {"pair": "Fe–Fe", "distance_Å": 5.62, "neighbours": 2, "J_meV": 2.2}]}, "structure": {"cell": {"a": 6.41, "b": 3.537, "c": 7.566}, "sites": [["Ti", "4c", -0.0481, 0.25, 0.1758], ["Fe", "4c", 0.3734, 0.25, 0.9419], ["Ge", "4c", 0.2549, 0.25, 0.6333]], "relaxed_in": "r²SCAN", "starting_structure": "a calculated one from the Alexandria database"}, "ground_state": {"method": "r²SCAN", "program": "dft", "energy_above_hull_meV_per_atom": 0, "magnetic_order": "ferromagnetic"}, "notes_on_the_results": {"notes": ["In this calculation it is a metal. The moment on Ti (0.33 μB) counts as induced, and not as a spin. Induced moments are by Hirshfeld's partitioning.", "All of one atom's couplings add up to: Fe +289 meV. The model fades them out between 12 and 24 Å, and each sum is of the faded ones, though the chief couplings are given whole.", "In the model this order is stable against every small turn, so no spiral, canting or other order lies lower.", "The magnons are from linear spin-wave theory without anisotropy. Their stiffness is the geometric mean of three principal values that run from 450 to 770 meV Å². The higher magnons would be broadened by the electrons' spin flips.", "The response is on a k-mesh of 512 points, with a smearing of 0.1 eV.", "A metal's distant couplings converge slowly. In our test on 142 metals of up to 16 atoms, by the force theorem, a k-mesh 1.5 times as fine, with the couplings faded out by 36 Å, changed the mean-field temperature by a median 1%. It changed those stiffnesses and magnon speeds that we would give as values by a median 3%, and one in ten by over 14%, and it reversed the order's stability against small turns in 9 of the metals.", "The remaining notes are on the crystal's structure and ground state.", "The crystal's relaxation moved far from the starting structure."]}, "run_times": {"this_property": ["r²SCAN single point (12 atoms, 90 k-points, spin-polarised, light settings): 12 s on 4 vCPUs (AMD EPYC).", "r²SCAN single point with exchange couplings (12 atoms, 512 k-points, spin-polarised): 13 min on 8 vCPUs (Intel Xeon).", "UppASD, classical Heisenberg Monte Carlo temperature scan with the model's ground state and spin waves (4 spins and 2,700 couplings per cell, supercells of some thousands of spins): 5.1 min on 4 vCPUs (AMD EPYC).", "Together these used 2.1 vCPU-hours."]}}